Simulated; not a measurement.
{"formula": "CuGaSiSe4", "space_group": "I-4", "property": "Raman spectrum", "method": {"name": "harmonic modes at Γ, from force constants, Born charges and Raman tensors by perturbation theory in r²SCAN, with Placzek's formula for a powder's areas at 532 nm and 300 K, off resonance", "program": "The DFT code, with our own scripts for the modes, their symmetries and their areas", "known_error": "In our tests on 40 insulators, half of 110 measured Raman lines were met within 1.4%, and nine in ten within 7%; the line of largest area was the one that is measured strongest in 8 of 10 crystals (whose spectra we took from memory), and no efficiency was set against a measured one."}, "notes": ["Strongest means of largest area. Widths aren't calculated, and a narrow line may stand taller.", "Only a few kinds of bond are examined in naming a mode's motion, so it may also stretch others.", "Copper's filled 3d levels lie too high in r²SCAN, which often makes the gap far too narrow, so the electrons' response may be several times too large.", "Stability away from Γ wasn't calculated.", "The remaining notes are on the crystal's structure and ground state.", "r²SCAN puts Cu's and Ag's filled d levels too high, so such a compound's gap is typically 0.6 to 1.1 eV too narrow, and can close."], "caution": "Some of these results are doubtful; see the notes after them.", "values": {"lines_allowed_by_symmetry": 13, "strongest_line_cm-1": 182, "strongest_line_percent_of_area": 49, "strongest_line_efficiency_1e-9_per_cm_per_sr": 4400, "total_efficiency_1e-9_per_cm_per_sr": 9100, "lines": [{"frequency_cm-1": 74, "symmetry": "E", "area_percent_of_strongest": 24, "kinetic_energy_and_motion": "Se 62%, Cu 31%"}, {"frequency_cm-1": 92, "symmetry": "B", "area_percent_of_strongest": 1, "kinetic_energy_and_motion": "Cu 45%, Se 28%, Ga 27%"}, {"frequency_cm-1": 116, "symmetry": "E", "area_percent_of_strongest": 10, "kinetic_energy_and_motion": "Se 51%, Ga 25%, Cu 16%"}, {"frequency_cm-1": 143, "symmetry": "A", "area_percent_of_strongest": 16, "kinetic_energy_and_motion": "Se 100%"}, {"frequency_cm-1": 154, "symmetry": "B", "area_percent_of_strongest": 4, "kinetic_energy_and_motion": "Se 85%"}, {"frequency_cm-1": 175, "symmetry": "E", "area_percent_of_strongest": 18, "kinetic_energy_and_motion": "Se 55%, Cu 39%; stretches Cu–Se"}, {"frequency_cm-1": 182, "symmetry": "A", "area_percent_of_strongest": 100, "kinetic_energy_and_motion": "Se 100%"}, {"frequency_cm-1": 182, "symmetry": "B", "area_percent_of_strongest": 21, "kinetic_energy_and_motion": "Se 49%, Cu 35%, Ga 15%; stretches Cu–Se"}, {"frequency_cm-1": 220, "symmetry": "A", "area_percent_of_strongest": 3, "kinetic_energy_and_motion": "Se 100%"}, {"frequency_cm-1": 239, "symmetry": "E", "area_percent_of_strongest": 3, "kinetic_energy_and_motion": "Se 50%, Ga 50%"}, {"frequency_cm-1": 247, "symmetry": "B", "area_percent_of_strongest": 4, "kinetic_energy_and_motion": "Se 58%, Ga 42%"}, {"frequency_cm-1": 371, "symmetry": "B", "area_percent_of_strongest": "<1", "kinetic_energy_and_motion": "Si 83%; stretches Si–Se"}, {"frequency_cm-1": 413, "symmetry": "E", "area_percent_of_strongest": 2, "kinetic_energy_and_motion": "Si 83%, Se 16%; stretches Si–Se"}], "optical_modes_by_where_symmetry_allows_them": {"Raman": "3A", "Raman and infrared": "5B + 5E"}, "mean_electronic_permittivity": 7.46}, "structure": {"cell": {"a": 5.63, "c": 10.279}, "sites": [["Cu", "2a", 0, 0, 0], ["Ga", "2b", 0, 0, 0.5], ["Si", "2c", 0, 0.5, 0.25], ["Se", "8g", 0.2454, 0.2527, 0.1344]], "relaxed_in": "r²SCAN", "starting_structure": "a calculated one, made by putting other elements into a structure from the Materials Project or the Crystallography Open Database and relaxing it with the learned potential PET-OMat"}, "ground_state": {"method": "r²SCAN", "program": "dft", "energy_above_hull_meV_per_atom": 8, "magnetic_order": "none"}, "notes_on_the_results": {"notes": ["A spectrum might not resolve the strongest and the line at 181.9 cm⁻¹. As one line, they would have an efficiency of 5352 × 10⁻⁹ per cm and steradian, but only vibrations that symmetry makes equal count as one line here.", "In the vibration at 182 cm⁻¹, with the largest move of an atom taken as 0.1 Å, the first-order changes of length include +0.02 Å for Si–Se (2.29 Å long), −0.08 Å for Cu–Se (2.42 Å long) and +0.08 Å for Ga–Se (2.43 Å long).", "With a least direct gap of only 1.88 eV in r²SCAN, the Raman strengths are rough, and in our test a gap of 1.2 eV gave ZnO the wrong strongest line. They grow fast as a gap narrows, so any error in the gap shows in them, and a laser of 2.33 eV that is near the real gap, or above it, gives other strengths, by resonance.", "Polar modes are given at their transverse frequencies, with only the Raman area that is scattered within about 15 cm⁻¹ of those. Their longitudinal and oblique waves scatter at other frequencies, up to 428 cm⁻¹, and are left out of the lines, the total and the shares."]}, "run_times": {"this_property": ["r²SCAN DFPT Γ-point phonons, permittivity and Born charges with their ground state (7 atoms, 5×5×5 k-mesh, further k-points of its own for the field's response): 33 s on 16 vCPUs (AMD EPYC).", "r²SCAN DFPT Raman tensors and χ⁽²⁾ with their ground state (7 atoms, 4×4×4 k-mesh, 7×7×7 k-mesh for the density and further k-points of its own for the field's response): 80 s on 16 vCPUs (AMD EPYC).", "Together these used 30 vCPU-minutes."]}}